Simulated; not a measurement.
{"formula": "Ti2FeIr2CuAl2", "space_group": "P-4m2", "property": "altermagnetism and spin splitting", "method": {"name": "r²SCAN", "program": "dft", "known_error": "Its classing of a given order agreed with a second analysis for all 137 antiferromagnets in our tests, so it is as sure as the calculated order and structure."}, "notes": ["In the calculated order, spins are opposed in all of the Fe–Fe pairs at 4.25 Å and in none at 6.01 Å. The real crystal's pattern can be another.", "The values leave out spin–orbit coupling.", "The remaining notes are on the crystal's structure and ground state.", "r²SCAN puts the magnetic metals Cr, Fe and Co too low in energy beside many of their compounds, so one that has been made can seem unstable, most of all where that element is among its competing phases.", "r²SCAN can give a metal moments that are too large, or that the real one lacks, and can choose the wrong order."], "structure": {"cell": {"a": 4.251, "c": 6.061}, "sites": [["Ti", "2g", 0, 0.5, 0.2428], ["Fe", "1a", 0, 0, 0], ["Ir", "1b", 0.5, 0.5, 0], ["Ir", "1d", 0, 0, 0.5], ["Cu", "1c", 0.5, 0.5, 0.5], ["Al", "2g", 0, 0.5, 0.7508]], "relaxed_in": "r²SCAN", "starting_structure": "a calculated one from the Open Quantum Materials Database"}, "values": {"is_altermagnet": false, "largest_spin_moment_within_a_sphere_μB": 1.91}, "ground_state": {"method": "r²SCAN", "program": "dft", "energy_above_hull_meV_per_atom": 2, "magnetic_order": "antiferromagnetic"}, "notes_on_the_results": {"notes": ["It isn't an altermagnet, since a translation takes one spin's atoms to the other's, which makes the two spins' bands the same at every k-point. None of the orders that were searched is one."]}}